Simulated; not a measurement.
{"formula": "Cu3Ag2Al2", "space_group": "C2/m", "property": "optical response and colour of a metal", "method": {"name": "r²SCAN", "program": "dft", "known_error": "In our tests on 21 metals, its reflectance near 633 nm missed the measured one by 4 percentage points in the median, but by 19 to 28 in copper, TiN and AuAl₂, and in an earlier test by 38 in VN."}, "notes": ["The spectrum is that of independent particles, without local fields or spin–orbit coupling. The free electrons' damping isn't calculated, but taken as 0.1 eV. The transitions between bands are smeared by 0.1 eV, and their lifetimes, which would smooth peaks and dips, are left out.", "A reflectance is a flat surface's at normal incidence, and the colour is that of its mirror reflection in daylight. They and ε are means over polarisations. The film is free-standing and has that mean ε, and the sunlight is AM1.5G. The sphere is far smaller than the wavelength, and a value for a range is a mean over photon energy.", "r²SCAN puts the filled d bands of Cu and Ag too high, so any transitions from them begin too low, in a true metal by some tenths of an eV.", "The lowest plasmon is taken as the first energy at which ε₁ rises through zero with an ε₂ under 2, or under 5 if that zero is sharp. The strongest peak of energy loss can lie far higher. Over 8 eV ε₁ often grazes zero, so the plasmon can be many eV wide, and another zero could have counted. Its energy hasn't been tested against measurement."], "caution": "The crystal's structure or ground state is in some doubt; see the notes after the results.", "structure": {"cell": {"a": 9.316, "b": 2.971, "c": 7.073, "beta": 94}, "sites": [["Cu", "2a", 0, 0, 0], ["Cu", "4i", 0.2992, 0, 0.8824], ["Ag", "4i", 0.1316, 0, 0.4128], ["Al", "4i", 0.4044, 0, 0.2534]], "relaxed_in": "r²SCAN", "starting_structure": "a calculated one from the Alexandria database"}, "values": {"unscreened_plasma_energy_of_free_electrons_eV": 7.39, "least_unscreened_plasma_energy_over_polarisations_eV": 7.15, "polarisation_of_plasmon_and_onset": "none, as they are those of the mean ε", "lowest_plasmon_eV": 13.33, "interband_onset_eV": null, "reflectance_percent": {"450 nm": 53, "550 nm": 56, "633 nm": 65, "650 nm": 67}, "permittivity_at_633_nm": {"ε1": -8.0, "ε2": 11}, "interband_ε2": {"0.5 eV": 71, "0.75 eV": 28, "1 eV": 21, "1.25 eV": 10, "1.5 eV": 11, "2 eV": 11, "3 eV": 11, "5 eV": 5.1}, "plasmonic_quality_−ε1/ε2_at_633_nm": 0.73, "colour_CIELAB": {"L*": 80, "a*": 5, "b*": 5, "C*": 7}, "sunlight_absorbed_by_an_opaque_piece_percent": 27, "daylight_through_a_10_nm_film_percent": 34, "width_of_hyperbolic_range_eV": 0.0, "absorption_of_a_small_sphere_in_water_um2_per_um3": {"400 to 700 nm": 22, "700 to 1350 nm": 3.0}, "mean_interband_ε2_from_800_to_2500_nm": 23}, "ground_state": {"method": "r²SCAN", "program": "dft", "energy_above_hull_meV_per_atom": 69, "magnetic_order": "none"}, "notes_on_the_results": {"notes": ["The free electrons' plasma energy is 7.39 eV (7.5 at 8° from c, 7.5 along b and 7.1 nearly perpendicular to the bc plane). With the transitions between bands, the lowest plasmon lies at 13.33 eV, where the mean ε₁ rises through zero and ε₂, with the free electrons' part, is 1.3.", "Up to 8 eV, the mean ε₂ of the transitions between bands has a local peak of 12 at 2.7 eV. It is already over 1 at 0.3 eV, the lowest energy that is looked at, so no onset is given. A clear window, in which it stays under 1 just above the plasmon, is looked for only where the plasmon lies under 5 eV.", "At 633 nm, depending on the polarisation, the reflectance runs from 61 to 70%, a contrast of 9 points.", "The absorption of a small sphere of it in water has no strong, clear peak between 0.5 and 5 eV, but rises to 102 μm² per μm³ by 5 eV. The sphere's plasmon needs ε₁ near −3.5 and a small ε₂.", "The remaining notes are on the crystal's structure and ground state.", "The crystal's relaxation moved far from the starting structure."]}, "run_times": {"this_property": ["r²SCAN single point with independent-particle optics (7 atoms, 648 k-points, 83 bands, k·p interpolation between the k-points): 1.8 min on 4 vCPUs (AMD EPYC)."]}}